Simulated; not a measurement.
{"formula": "Ge3As2Se6", "space_group": "R-3m", "property": "band gap under pressure", "method": {"name": "r²SCAN+rVV10, from cells of slightly less and more volume with the shape and atoms relaxed, at 0 K", "program": "dft", "known_error": "In our tests of r²SCAN on nine mostly stiff crystals without moments, the gap's dE/d ln V was on average 1.0 eV from the measured one and its dE/dP 7 meV per GPa, though a soft crystal's error per GPa can be many times that."}, "notes": ["Its molecules, chains or layers are only weakly bound to one another, so the modulus, and any slope per GPa, is rough."], "caution": "Some of these results are doubtful; see the notes after them.", "values": {"gap_slope_with_pressure_meV_per_GPa": -27.0, "gap_slope_with_log_volume_eV": 1.2, "least_direct_gap_slope_with_log_volume_eV": 1.17, "hydrostatic_bulk_modulus_GPa": 44.5}, "structure": {"cell": {"a": 3.868, "c": 57.085}, "sites": [["Ge", "3a", 0, 0, 0], ["Ge", "6c", 0, 0, 0.2751], ["As", "6c", 0, 0, 0.4504], ["Se", "6c", 0, 0, 0.0863], ["Se", "6c", 0, 0, 0.1919], ["Se", "6c", 0, 0, 0.3621]], "relaxed_in": "r²SCAN+rVV10", "starting_structure": "a calculated one from the Alexandria database"}, "ground_state": {"method": "r²SCAN+rVV10", "program": "dft", "energy_above_hull_meV_per_atom": 112, "band_gap_eV": 0.39, "magnetic_order": "none"}, "notes_on_the_results": {"notes": ["With 1% less and more volume (steps of 0.01 in ln V), and the shape and atoms relaxed, the pressure changes by +0.47 and −0.42 GPa, which is a bulk modulus of 44.5 GPa. Each 1% of volume changes a by 0.19% and c by 0.61%.", "The r²SCAN+rVV10 gap changes by −12 meV when squeezed and by +12 meV when stretched, so dE/d ln V is 1.20 eV and dE/dP is −27.0 meV per GPa.", "The least direct gap changes by −12 meV when squeezed and by +11 meV when stretched, so its dE/d ln V is 1.17 eV and its dE/dP is −26.2 meV per GPa.", "Its elastic constants didn't settle whether the structure is mechanically stable, and these results are for it with its symmetry kept.", "The remaining notes are on the crystal's structure and ground state.", "In r²SCAN+rVV10, a gap as narrow as this crystal's is often half the real one, or less."]}, "run_times": {"this_property": ["r²SCAN+rVV10 relaxation in a fixed cell, 7 runs (11 atoms, 196 k-points): from 7 s (1 step) to 13 s (5 steps) on 16 vCPUs (AMD EPYC), summing to 69 s.", "r²SCAN+rVV10 single point with band energies, 3 runs (11 atoms, 121 k-points): from 12 s to 15 s (both of those: bands at 24 k-points) on 4 vCPUs (AMD EPYC), summing to 39 s.", "Together these used 21 vCPU-minutes."]}}